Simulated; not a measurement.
{"formula": "KPrGeSe4", "space_group": "P2_1", "property": "electric field gradients and quadrupole couplings", "method": {"name": "r²SCAN+rVV10", "program": "our DFT code", "known_error": "In our tests on 74 crystals, 83 quadrupole couplings of various elements lay typically 10% from the measured ones, and within 25% four times in five, though small ones can be far off."}, "notes": ["The gradients are for atoms at rest. Vzz is the tensor's principal value of largest size. A coupling is the size of eQVzz/h, for the isotope's tabulated quadrupole moment Q (Stone, IAEA, INDC(NDS)-0833, 2021). A site's number counts its element's sites in the structure's order.", "Any hyperfine field from the 4f moments of Pr is left out.", "The remaining notes are on the crystal's structure and ground state.", "Pr is calculated as trivalent, with its 4f electrons held in the core, so their moment and levels are left out. Its PAW file is pslibrary's, regenerated with an added f projector that was set by agreement with VASP.", "The gap in r²SCAN+rVV10 is usually too narrow, but the 4f levels that are left out, above all Pr's and Tb's, can really lie inside a wide gap, and make the real one narrower still."], "structure": {"cell": {"a": 6.867, "b": 7.035, "c": 8.882, "beta": 107.89}, "sites": [["K", "2a", 0.2437, 0, 0.4376], ["Pr", "2a", 0.2695, 0.9951, 0.9459], ["Ge", "2a", 0.2819, 0.5256, 0.1847], ["Se", "2a", 0.0793, 0.5792, 0.921], ["Se", "2a", 0.0833, 0.5301, 0.3539], ["Se", "2a", 0.4687, 0.2681, 0.765], ["Se", "2a", 0.4884, 0.252, 0.2207]], "relaxed_in": "r²SCAN+rVV10", "starting_structure": "a measured one from the Crystallography Open Database"}, "values": {"sites": {"K": {"Vzz_1e21_V_per_m2": 0.83, "asymmetry": 0.32, "Vzz_axis": "at 50° to its shortest bond (to Se)", "isotope": "39K", "quadrupole_coupling_size_MHz": 1.21, "highest_NQR_line_MHz": 0.617}, "Pr": {"Vzz_1e21_V_per_m2": null}, "Ge": {"Vzz_1e21_V_per_m2": -2.27, "asymmetry": 0.66, "isotope": "73Ge", "quadrupole_coupling_size_MHz": 10.8, "highest_NQR_line_MHz": 1.73}, "Se1": {"Vzz_1e21_V_per_m2": 29.3, "asymmetry": 0.22}, "Se2": {"Vzz_1e21_V_per_m2": 34.7, "asymmetry": 0.17}, "Se3": {"Vzz_1e21_V_per_m2": 28.9, "asymmetry": 0.08}, "Se4": {"Vzz_1e21_V_per_m2": 30.2, "asymmetry": 0.06}}}, "ground_state": {"method": "r²SCAN+rVV10", "program": "our DFT code", "energy_above_hull_meV_per_atom": 0, "magnetic_order_without_4f_moments": "none"}, "notes_on_the_results": {"notes": ["In 10²¹ V/m², Vzz comes out as −6.87 (asymmetry 0.45) at Pr. That isn't given as a value, since the 4f electrons are frozen as a round shell, which leaves out their own gradient."]}, "run_times": {"this_property": ["Our DFT code, r²SCAN+rVV10 single point with electric field gradients (14 atoms, 96 k-points): 26 s on 16 vCPUs (AMD EPYC)."]}}